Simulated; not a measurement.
{"formula": "Cs2BaCu2H6", "space_group": "C2/m", "property": "refractive index and optical absorption", "method": {"name": "r²SCAN by independent particles, moved to HSE06's gap, without excitons, local fields, phonons or spin–orbit coupling", "program": "dft", "known_error": "In our tests on 54 crystals with direct gaps over 1.2 eV, it missed the refractive index measured below the gap by 3% on average, while Abbe numbers were about a quarter too high, and absorption near the edge was often only half the measured."}, "notes": ["The onsets share the error of HSE06's gap. In our tests on 80 compounds of Cu or Ag, HSE06 missed the measured gap by 0.35 eV on average, and was usually too narrow.", "Coordinates of k are in the reciprocal axes of the conventional cell.", "The remaining notes are on the crystal's structure and ground state.", "The gap in r²SCAN is typically 20 to 30% too narrow, by our tests."], "values": {"refractive_index_at_long_wavelengths": 1.9, "electronic_permittivity": 3.63, "refractive_index_at_589_nm": 2.02, "refractive_index_at_589_nm_by_polarisation": {"at 47° from c": 1.98, "at 24° from a": 2.03, "along b": 2.06}, "birefringence_at_long_wavelengths": 0.064, "birefringence_at_589_nm": 0.086, "abbe_number": null, "onset_of_direct_absorption_at_1_per_μm_eV": 2.66, "onset_above_band_gap_eV": 0.28, "onset_of_direct_absorption_at_10_per_μm_eV": 3.42, "direct_absorption_at_589_nm_per_μm": 0, "efficiency_of_an_ideal_solar_cell_0.5_μm_thick_by_direct_absorption_percent": 10.5}, "structure": {"cell": {"a": 10.748, "b": 5.929, "c": 7.868, "beta": 113.59}, "sites": [["Cs", "4i", 0.1981, 0, 0.6422], ["Ba", "2a", 0, 0, 0], ["Cu", "4i", 0.4373, 0, 0.231], ["H", "4i", 0.2756, 0, 0.1537], ["H", "8j", 0.0229, 0.2703, 0.2752]], "relaxed_in": "r²SCAN", "starting_structure": "a calculated one from the Alexandria database"}, "ground_state": {"method": "r²SCAN", "program": "dft", "energy_above_hull_meV_per_atom": 101, "magnetic_order": "none"}, "notes_on_the_results": {"notes": ["Every transition is moved up by 0.92 eV, which makes the least direct gap 2.40 eV, as in HSE06. That is also its band gap, to within 0.02 eV.", "The transition across r²SCAN's least direct gap, at a point near k = (0.68, 0, 0.06), is weak: its Kane energy 2|p|²/m is 0.06 eV, as a mean over polarisations. No transition at that point up to 3.0 eV higher has a mean Kane energy of 1 eV.", "Some polarisation reaches 1 per μm at 2.42 eV, and at 2.77 eV all of them do, a spread of 0.34 eV. The first polarisation lies along b and the last at 35° from c, 90° apart.", "Up to 9 eV, the mean ε₂, smoothed by 0.1 eV, has peaks of 3.6 at 4.1 eV, 3.6 at 6.1 eV and 2.7 at 7.5 eV.", "The mean index rises by 0.1365 from 656 to 486 nm, for an Abbe number of 7.5, which doesn't count, since the crystal absorbs at or near those wavelengths.", "Sunlight (AM1.5G) offers 7.7 mA/cm² above the band gap of 2.39 eV, of which a film 500 nm thick on a mirror, with no reflection at its front, absorbs 5.5. With only the radiative loss of a perfect absorber with that gap, a film's efficiency would be 10.5%."]}, "run_times": {"this_property": ["HSE06 single point with band energies (11 atoms, 75 k-points, bands at 7 k-points): 27 s on 16 vCPUs (Intel Xeon).", "r²SCAN single point with independent-particle optics (11 atoms, 72 k-points, 36-point k-mesh for the optics, 86 bands, k·p interpolation between the k-points): 33 s on 4 vCPUs (Intel Xeon).", "r²SCAN single point with independent-particle optics (11 atoms, 72 k-points, 1 k-point for the optics, 22 empty bands): 14 s on 4 vCPUs (Intel Xeon).", "Together these used 10 vCPU-minutes."]}}